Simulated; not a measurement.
{"formula": "InUCl5", "space_group": "C2/c", "property": "effective masses", "method": {"name": "r²SCAN+U without spin–orbit coupling or phonons, as the bare bands' conductivity masses, averaged over each edge's carriers at 300 K", "program": "The DFT code and BoltzTraP2 26.3.1"}, "notes": ["A carrier's mass is the harmonic mean over directions.", "The distance to the next band is the least at one k-point, among the states within 0.1 eV of the edge.", "The moments are held in their order, which a real crystal may have lost at 300 K. Another order, even of nearly the same energy, can halve or double a heavy mass.", "Values are capped at 50 mₑ. A heavier mass is only rough, and the interpolation's noise can make it far too light.", "These masses can depend strongly on the U, and with the same U two codes differed by a quarter in one of our tests. Real carriers in such a crystal may hop as small polarons, which are left out.", "In reality an actinide's 5f bands are much changed by spin–orbit coupling and by correlation, which are left out, so the figures for any edge that is made of them are only a rough guide.", "Coordinates of k are in the reciprocal axes of the conventional cell.", "The remaining notes are on the crystal's structure and ground state.", "The ground state's moments on uranium are the spins alone, without the orbital moments that spin–orbit coupling brings. The real moments on uranium, and their order, may be quite different, or they may vanish.", "In our tests on UO₂, CeO₂ and CeF₃, the gap in r²SCAN+U was about 1 to 3 eV too narrow (against the measured gaps in Chen and Kaltsoyannis, J. Phys. Chem. C 126, 11426, 2022; Lukens et al., Chemical Science, 2023; and Itoh et al., Journal of Luminescence, 2009).", "With spin–orbit coupling a gap in r²SCAN+U is usually too narrow, so it needn't be nearer the real one than the gap without.", "r²SCAN+U can choose the wrong magnetic order, or give one to a crystal that really has none."], "caution": "Some of these results are doubtful; see the notes after them.", "values": {"electron_mass_mₑ": "over 50", "electron_masses_by_direction_mₑ": {"along a": "over 50", "along b": "over 50", "normal to the ab plane": "over 50"}, "electron_density_of_states_mass_mₑ": 21, "effective_density_of_conduction_states_at_300_K_per_cm3": 2.4e+21, "conduction_bottom_at": "zone-boundary point k = (0.5, 0.5, −0.5)", "distance_to_the_next_conduction_band_of_its_spin_eV": 0.3, "hole_mass_mₑ": 5.4, "hole_masses_by_direction_mₑ": {"at 3° from a": 3.8, "along b": 4.5, "at 3° from the normal to the ab plane": 16}, "hole_density_of_states_mass_mₑ": 5.3, "effective_density_of_valence_states_at_300_K_per_cm3": 3.1e+20, "valence_top_at": "Γ", "distance_to_the_next_valence_band_of_its_spin_eV": 0.06}, "structure": {"cell": {"a": 11.321, "b": 8.924, "c": 10.492, "beta": 108.95}, "sites": [["In", "4e", 0, 0.4801, 0.25], ["U", "4a", 0, 0, 0], ["Cl", "4e", 0, 0.0894, 0.25], ["Cl", "8f", 0.0571, 0.2778, 0.5746], ["Cl", "8f", 0.2335, 0.0652, 0.0669]], "relaxed_in": "r²SCAN+U (U = 1 eV on uranium)", "starting_structure": "a calculated one from the Alexandria database"}, "ground_state": {"method": "r²SCAN+U", "program": "dft", "energy_above_hull_meV_per_atom": 101, "magnetic_order": "antiferromagnetic", "kind_of_order_is_decided_in_this_method": false}, "notes_on_the_results": {"notes": ["The conduction band comes within 0.02 eV of its bottom at the zone-boundary point k = (0.5, 0.5, 0) too.", "Electrons, whose edge lies at the zone-boundary point k = (0.5, 0.5, −0.5): 92 mₑ along a, 97 along b and 5900 normal to the ab plane, with a harmonic mean of 140. Their band comes within 0.02 eV of that edge at the zone-boundary point k = (0.5, 0.5, 0), where the gap counts as direct. Their density-of-states mass, with all bands and valleys, is 20.9 mₑ. At the edge's own wavevector, the next band of its spin lies 0.35 eV higher. Among the states within 0.1 eV of the edge, that vertical distance falls to about 0.30 eV.", "The valence band comes within 0.02 eV of its top at the zone-boundary point k = (0.5, 0.5, 0) too.", "HSE06 puts the conduction bottom at Γ, so the electrons' masses may differ from these.", "The remaining notes are on the crystal's structure and ground state.", "The magnetic order is undecided, since the lowest states are too close to rank with confidence.", "The gap depends on the order: in r²SCAN+U and on the same k-points, another state, with a net moment of 2.0 μB per formula unit, has a gap that is 0.15 eV narrower."], "on_the_method": {"known_error": "We have no test on magnets or on bands as narrow as its electrons' and holes', whose masses depend strongly on the functional and the U, and whose real carriers often hop as small polarons."}}, "run_times": {"this_property": ["r²SCAN+U single point with band energies, 4 runs (14 atoms, 75 k-points, spin-polarised): from 2.2 min (bands at 296 k-points) to 3.7 min (bands at 320 k-points) on 16 vCPUs (Intel Xeon), summing to 11 min.", "BoltzTraP2, band interpolation and Boltzmann transport (14 atoms, 14 bands, 328 irreducible k-points): 4 s on 4 vCPUs (AMD EPYC).", "Together these used 3.0 vCPU-hours."]}}